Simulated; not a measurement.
{"formula": "KNaNpCl6", "space_group": "P-31c", "property": "Bader charges", "method": {"name": "r²SCAN+U (U = 1 eV on Np), with Bader's analysis of the density", "program": "our DFT code", "known_error": "In our tests on over 100 crystals, our DFT code's and VASP's mean charges of an element differed by 0.01 e in the median, and by about 0.3 e at most, in perchlorates, where our DFT code's match a calculation with all the electrons."}, "notes": ["A Bader charge is not an oxidation state: in a salt it's usually smaller, and in an alloy it also counts how the atoms share the space.", "Our own script averages the atoms' charges, and gives any maximum of the density on a bond between two like atoms of a non-metal or metalloid to those atoms.", "The values leave out spin–orbit coupling.", "The remaining notes are on the crystal's structure and ground state.", "The ground state's moments on neptunium are the spins alone, without the orbital moments that spin–orbit coupling brings. The real moments on neptunium, and their order, may be quite different, or they may vanish.", "With spin–orbit coupling a gap in r²SCAN+U is usually too narrow, so it needn't be nearer the real one than the gap without.", "r²SCAN+U can choose the wrong magnetic order, or give one to a crystal that really has none."], "caution": "The crystal's structure or ground state is in some doubt; see the notes after the results.", "values": {"mean_charges_e": {"K": 0.89, "Na": 0.89, "Np": 2.37, "Cl": -0.69}, "mean_basin_volumes_Å3": {"K": 22.6, "Na": 9.3, "Np": 18.4, "Cl": 37.2}}, "structure": {"cell": {"a": 7.064, "c": 13.32}, "sites": [["K", "2b", 0, 0, 0], ["Na", "2c", "1/3", "2/3", 0.25], ["Np", "2d", "2/3", "1/3", 0.25], ["Cl", "12i", 0.0193, 0.3722, 0.6377]], "relaxed_in": "r²SCAN+U (U = 1 eV on Np)", "starting_structure": "a calculated one from the Alexandria database"}, "ground_state": {"method": "r²SCAN+U", "program": "our DFT code", "energy_above_hull_meV_per_atom": 0, "magnetic_order": "ferromagnetic", "kind_of_order_is_decided_in_this_method": false}, "notes_on_the_results": {"notes": ["The basins leave out 5% of the cell, where the density is under 0.001 electrons per bohr³.", "The remaining notes are on the crystal's structure and ground state.", "The magnetic order is undecided, since the lowest states are too close to rank with confidence. The spins lie 7.1 Å or more apart and hardly couple, so they would be paramagnetic at all but the lowest temperatures."]}, "run_times": {"this_property": ["Our DFT code, r²SCAN+U single point with Bader charges (18 atoms, 75 k-points, spin-polarised): 54 s on 16 vCPUs (Intel Xeon)."]}}